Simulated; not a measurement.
{"formula": "RbCu2MnCl8", "space_group": "P-1", "property": "Bader charges", "method": {"name": "r²SCAN+U+rVV10 (U = 3 eV on Cu and 1.7 eV on Mn), with Bader's analysis of the density", "program": "our DFT code", "known_error": "In our tests on over 100 crystals, our DFT code's and VASP's mean charges of an element differed by 0.01 e in the median, and by about 0.3 e at most, in perchlorates, where our DFT code's match a calculation with all the electrons."}, "notes": ["Sites are numbered by element in the order of the structure's list, and are given only where an element's atoms differ by 0.05 e or more.", "A Bader charge is not an oxidation state: in a salt it's usually smaller, and in an alloy it also counts how the atoms share the space.", "Our own script averages the atoms' charges, and gives any maximum of the density on a bond between two like atoms of a non-metal or metalloid to those atoms.", "The remaining notes are on the crystal's structure and ground state.", "In our tests on five chlorides and bromides, the gap in r²SCAN with a U was up to 1.5 eV too narrow.", "r²SCAN+U+rVV10 can choose the wrong magnetic order, or give one to a crystal that really has none.", "Where Cu is beyond divalent, the gap and the moments can be false: r²SCAN with a U gave both to LaCuO₃, whose films are paramagnetic metals (Wang et al., arXiv:2504.07369, 2025)."], "caution": "The crystal's structure or ground state is in some doubt; see the notes after the results.", "structure": {"cell": {"a": 5.83, "b": 6.333, "c": 8.513, "alpha": 73.73, "beta": 76.91, "gamma": 85.37}, "sites": [["Rb", "1a", 0, 0, 0], ["Cu", "2i", 0.5392, 0.5005, 0.7963], ["Mn", "1g", 0, 0.5, 0.5], ["Cl", "2i", 0.1351, 0.5256, 0.764], ["Cl", "2i", 0.2573, 0.7682, 0.3292], ["Cl", "2i", 0.2979, 0.2469, 0.4503], ["Cl", "2i", 0.4696, 0.2452, 0.0514]], "relaxed_in": "r²SCAN+U+rVV10 (U = 3 eV on Cu and 1.7 eV on Mn)", "starting_structure": "a calculated one from the Alexandria database"}, "values": {"mean_charges_e": {"Rb": 0.89, "Cu": 1.02, "Mn": 1.61, "Cl": -0.57}, "charges_of_unlike_sites_e": {"Cl1": -0.71, "Cl2": -0.53, "Cl3": -0.5, "Cl4": -0.54}, "mean_basin_volumes_Å3": {"Rb": 28.2, "Cu": 11.2, "Mn": 9.4, "Cl": 28.5}}, "ground_state": {"method": "r²SCAN+U+rVV10", "program": "our DFT code", "energy_above_hull_meV_per_atom": 58, "magnetic_order": "antiferromagnetic"}, "notes_on_the_results": {"notes": ["The remaining notes are on the crystal's structure and ground state.", "The crystal's relaxation moved far from the starting structure."]}, "run_times": {"this_property": ["Our DFT code, r²SCAN+U+rVV10 single point with Bader charges (24 atoms, 72 k-points, spin-polarised): 2.2 min on 16 vCPUs (Intel Xeon)."]}}